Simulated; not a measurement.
{"formula": "Rb2AgVS4", "space_group": "Fddd", "property": "orbital make-up of the electronic states", "method": {"name": "r²SCAN+rVV10, with Löwdin's projections of the states", "program": "our DFT code", "known_error": "In our tests on 61 crystals, our DFT code and VASP agreed within 0.05 eV on a centre and 1 point on a share nine times in ten, but another choice of orbitals often changes a share by 10 to 60% of itself, and typically moves a centre by 0.1 eV, or by 0.3 for an early metal's d and 0.7 for a metal's p."}, "notes": ["Our DFT code projects the states on free atoms' orbitals, made orthogonal by Löwdin's method, and our own script averages over energy, so counts and shares are approximate.", "A shell's centre is the mean energy of the middle 80% of its filled states, over all its element's atoms, and its marks are the means around their 10% and 90% points. Its count includes its share of the bonds, so a formally empty shell has one too.", "Energies are from the valence-band top, and states are counted down to −12 eV, or −17 for Rb 4p, V 3d and S 3p. A shell may have gaps between its marks, so its centre is a mean and needn't be a level. Weight in a distant band can pull a mark far out, and the centre too.", "The shares of the highest filled and the lowest empty state are means over any states that are degenerate with them. Those within 0.3 eV can differ, since a flatter band nearby can outweigh that state.", "The rest of the states lies in shells that aren't named, such as most elements' outer s, or in no orbital, as between the atoms. Most metals' empty p shells aren't projected on, so their neighbours' counts and shares take in part of that weight.", "These states are calculated without spin–orbit coupling, which would split Rb 4p.", "The remaining notes are on the crystal's structure and ground state.", "r²SCAN+rVV10 puts Cu's and Ag's filled d levels too high, so such a compound's gap is typically 0.6 to 1.1 eV too narrow, and can close."], "values": {"filled_shells": {"Rb 4p": {"electrons_per_atom": 6.0, "centre_eV": -10.36, "lower_mark_eV": -10.5, "upper_mark_eV": -10.3}, "Ag 4d": {"electrons_per_atom": 9.7, "centre_eV": -3.7, "lower_mark_eV": -4.5, "upper_mark_eV": -1.4}, "V 3d": {"electrons_per_atom": 3.8, "centre_eV": -2.58, "lower_mark_eV": null, "upper_mark_eV": -1.8}, "S 3p": {"electrons_per_atom": 4.8, "centre_eV": -2.2, "lower_mark_eV": -4.1, "upper_mark_eV": -0.5}}, "shares_within_0.3_eV_of_the_valence_band_top_percent": {"S 3p": 81, "Ag 4d": 16, "V 3d": 1, "the rest": 2}, "shares_within_0.3_eV_of_the_conduction_band_bottom_percent": {"V 3d": 67, "S 3p": 25, "Ag 4d": 2, "the rest": 6}, "shares_of_the_highest_filled_state_percent": {"S 3p": 82, "Ag 4d": 16, "the rest": 2}, "shares_of_the_lowest_empty_state_percent": {"V 3d": 69, "S 3p": 19, "Ag 4d": 1, "the rest": 11}}, "structure": {"origin_choice": 2, "cell": {"a": 5.784, "b": 13.261, "c": 22.892}, "sites": [["Rb", "16g", 0.125, 0.125, 0.4439], ["Ag", "8a", 0.125, 0.125, 0.125], ["V", "8b", 0.125, 0.125, 0.625], ["S", "32h", 0.0796, 0.2773, 0.9309]], "relaxed_in": "r²SCAN+rVV10", "starting_structure": "a measured one from the Crystallography Open Database"}, "ground_state": {"method": "r²SCAN+rVV10", "program": "our DFT code", "energy_above_hull_meV_per_atom": 0, "magnetic_order": "none"}, "notes_on_the_results": {"notes": ["Part of V 3d lies far down, among the s bands, which pull its lower mark down to −6.1 eV, so that isn't given as a value.", "The highest energy at which Rb 4p holds most of the states is −10.20 eV, and the next band begins 5.25 eV above that."]}, "run_times": {"this_property": ["Our DFT code, r²SCAN+rVV10 single point with density of states (16 atoms, 5×5×5 k-mesh, 11×11×11 k-mesh for the density of states): 62 s on 16 vCPUs (AMD EPYC)."]}}